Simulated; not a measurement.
{"formula": "Rb2LiAs", "space_group": "Cmcm", "property": "spin–orbit splittings at the band edges", "method": {"name": "r²SCAN with spin–orbit coupling", "program": "dft", "known_error": "In our tests on 11 semiconductors with no atom heavier than tellurium, r²SCAN's split-off energies were typically 5% under the measured ones (in Carrier and Wei, arXiv:cond-mat/0403409), while its gaps are usually too narrow, and its spin splittings have had only one test against measurement (Sakano et al., arXiv:1205.3005)."}, "notes": ["The bands, and so the gap, were made self-consistent with spin–orbit coupling, with no atom moved.", "The crystal has an inversion, which with time reversal keeps every level twofold, so no band's spins are split.", "Coordinates of k are in the reciprocal axes of the conventional cell."], "caution": "The crystal's structure or ground state is in some doubt; see the notes after the results.", "structure": {"cell": {"a": 10.527, "b": 8.178, "c": 6.152}, "sites": [["Rb", "8g", 0.1668, 0.3664, 0.25], ["Li", "4a", 0, 0, 0], ["As", "4c", 0, 0.7631, 0.25]], "relaxed_in": "r²SCAN+rVV10", "starting_structure": "a calculated one, made by putting other elements into a structure from the Materials Project or the Crystallography Open Database and relaxing it with the learned potential PET-OMat"}, "values": {"r²SCAN_gap_without_the_coupling_eV": 1.13, "r²SCAN_gap_with_the_coupling_eV": 1.12, "valence_top_at": "near k = (0.32, 0.05, 0.4)", "conduction_bottom_at": "Γ", "valence_spin_splitting_meV": 0, "valence_spin_splitting_coefficient_α_eV_Å": 0, "conduction_spin_splitting_meV": 0, "conduction_spin_splitting_coefficient_α_eV_Å": 0}, "ground_state": {"method": "r²SCAN+rVV10", "program": "dft", "energy_above_hull_meV_per_atom": 0, "magnetic_order": "none"}, "notes_on_the_results": {"notes": ["Without the coupling, neither edge is a threefold level that lies clear of the other bands, so no split-off energy is given.", "The remaining notes are on the crystal's structure and ground state.", "At its size, the gap in r²SCAN+rVV10 is typically 20 to 40% too narrow, by our tests, and can be under half the real one."]}, "run_times": {"this_property": ["r²SCAN single point, 2 runs (8 atoms): 6 s (36 k-points) and 9 s (144 k-points) on 4 vCPUs (Intel Xeon).", "r²SCAN single point with band energies, 3 runs (8 atoms, 36 k-points): from 8 s (bands at 15 k-points) to 12 s (bands at 54 k-points) on 4 vCPUs (Intel Xeon), summing to 29 s.", "r²SCAN+SOC single point with band energies (8 atoms, 36 k-points, with a search for the band edges over many further k-points): 9 s on 16 vCPUs (Intel Xeon).", "Together these used 5.3 vCPU-minutes."]}}